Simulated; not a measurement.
{"step": "C2H6* → 2 CH3*", "face": "CoAl(110)", "about": "Part of a network of reactions for the thermal atomic layer deposition of CoAl on itself. The slab was cut from the crystal at rev-vdW-DF2's lattice (a = 2.839 Å), and is 6.2 Å thick, with its lowest 50% of atoms held and Al and Co outermost. It's the face that NiAl and RhAl have lowest in rev-vdW-DF2, and its surface energy is 5% above that of CoAl's own lowest, (210), at the middle of the film's range of chemical potentials. In rev-vdW-DF2's tests of this slab with Cl, CO and an adatom, a finer k-mesh than the energies' moved an energy of adsorption by up to 0.02 eV (0.8%), a wider cell (where the site was the same) by 0.006 eV (0.3%), and more held layers by 0.04 eV (1.9%), where the percentages are of those energies' mean size. The clean slab has no moment in rev-vdW-DF2, but r²SCAN+rVV10 has a magnetic state that is 41 meV an atom lower, which isn't used.", "method": "Plane-wave PAW DFT in our DFT code. rev-vdW-DF2 made the structures and vibrations, from starts that learned potentials proposed, and r²SCAN+rVV10, optB88-vdW and RPBE are single points on those structures. optB88-vdW is close kin to rev-vdW-DF2, so their agreement shows little, and RPBE has no dispersion, so it binds large fragments too weakly. A star marks what is adsorbed. Each fragment is alone in its cell on a clean face, where a film that grows is crowded and rough. Energies are electronic, with no zero-point energy unless they say so. The slab is Al32Co32, with its lowest 32 atoms held, in a cell of 0.91 nm² by 25 Å, with a dipole correction. Its k-mesh is 2×2 shifted for structures and 3×3 shifted for energies, which are extrapolated from a Gaussian smearing of 0.2 eV. Each energy had a search for lower electronic states. rev-vdW-DF2's also tested for a magnet, and the other methods have spin only where it found one. Wavenumbers are with the slab held still, so by the reduced mass the stretch of a bond to one of its atoms is too low, by up to about half where that atom is much the lighter. Reactants and products are each at their lowest found, and apart, from runs that aren't among those timed here. Free molecules and solids were relaxed in rev-vdW-DF2 too, in cells and meshes of their own, and each method has one cutoff for them and the slab. Atoms count as bonded within 1.22 times the sum of their covalent radii plus 0.1 Å, and hollows of different stacking aren't told apart.", "search": "The learned potential PET-MAD began 18 scans and 40 guesses with the bonds half made, and refined the lowest, which it also tried at 24 other places. Another learned potential climbed from 32 copies of the lowest tops. DFT tried 2 of the lowest paths, and a lower one may exist. Moves between sites and conformers are taken to be faster than the step. One calculator jumped between all these structures, which is the likely cause of any warning on its trajectory's energy.", "known_errors": ["Against 15 barriers of small molecules on Ru, Rh, Ir and NiAl, derived from measurements (three are those of functionals that match molecular beams, one of them RPBE), the mean absolute error was 0.41 eV (46% of the mean size) in rev-vdW-DF2, 0.50 (55%) in r²SCAN+rVV10, 0.35 (39%) in optB88-vdW and 0.16 (18%) in RPBE. On average rev-vdW-DF2 put the 7 from the gas 0.56 eV (77%) too low, the 5 splittings on the surface 0.29 eV (31%) too low and the 3 recombinations 0.28 eV (22%) too high. In rev-vdW-DF2, 29 differences between them of over 0.2 eV (0.87 on average) were 58% off, and 86% had the right sign. So rev-vdW-DF2 missed our pass mark (0.2 eV and 25%, with differences under 50% off and 85% right in sign). RPBE met it. Trends between faces are barely tested. No measured case had a halogen, a precursor or a large ligand, or was on Mo or a silicide.", "A random 162 steps were searched again on PET-MAD alone, about three times as hard and from another seed. In rev-vdW-DF2 its top was over 0.1 eV lower (about 14% of a typical barrier) in 24, and that much higher in 11. Only 10 of the lower ones were converged saddles that lead to the products, and those were at most 0.5 eV lower.", "As a test of the program alone, VASP made r²SCAN+rVV10 single points on the same structures for 1099 steps of smaller fragments without spin. Its barriers differed from our DFT code's by a mean 0.004 eV (0.6% of their mean size), and by at most 0.03."], "outcome": "On the lowest proposed path DFT couldn't converge this step's saddle, so the barrier is only an estimate, which may be too high or too low. The top is no stationary point: DFT relaxed it with its reacting coordinates held where PET-MAD's path was highest, and with springs on any other bond within the adsorbate that was about to part. Its distances from the slab were held too, as a first relaxation slid away from that point or was otherwise unsound. ", "reaction_energy_eV": {"rev-vdW-DF2": -0.18, "r²SCAN+rVV10": -0.5, "optB88-vdW": 0.03, "RPBE": 0.41, "range": "0.91 eV, 325% of their mean size (0.53 eV without RPBE)", "signs": "differ, but only by RPBE's"}, "in_rev-vdW-DF2": {"apart": {"C2H6*": "no bond to the slab", "CH3*": "C to 1 Al and 2 Co"}, "at_the_top": {"bonds_to_the_slab_Å": {"C1–Co(s)": [1.96], "H2–Co(s)": [1.63], "C5–Co(s)": [1.99], "H8–Co(s)": [1.67]}, "own_bonds_Å": {"C1–H2": 1.23, "C1–H3": 1.1, "C1–H4": 1.1, "C5–H6": 1.1, "C5–H7": 1.1, "C5–H8": 1.21}, "bader_charge_e": -0.36, "bader_charges_e": {"C1": -0.23, "H2": -0.01, "H3": 0.03, "H4": 0.03, "C5": -0.24, "H6": 0.03, "H7": 0.03, "H8": 0.0}, "work_function_eV": {"clean": 5.0, "with_it": 4.37}, "d_band_centre_of_the_bonded_atoms_when_clean_eV": -0.72, "largest_move_of_a_slab_atom_Å": 0.22, "wavenumbers_cm-1": "477i 62i 89 160 252 327 384 441 616 686 731 931 1114 1143 1274 1330 1411 1455 1736 1879 2970 2981 3039 3053", "structure_Å": "C1 0.00 0.00 1.95; H2 0.66 0.89 1.42; H3 0.72 -0.52 2.59; H4 -0.74 0.54 2.55; C5 -1.28 -1.80 1.98; H6 -0.55 -2.31 2.62; H7 -2.04 -1.28 2.58; H8 -1.88 -2.69 1.43; Co(s) 0.21 0.21 0.01; Co(s) -1.36 -2.01 0.00"}}, "notes": ["In RPBE the reactant lies above the free molecule at this structure, so that method's rates here mean little.", "No barrier was sought between the gas and its adsorbed state."], "run_times": ["a search for a fragment's poses with the learned potential PET-MAD (72 atoms): 136 s on 16 vCPUs (AMD EPYC).", "a search for a step's saddles with the learned potential PET-MAD (72 atoms): 1,971 s on 16 vCPUs (AMD EPYC).", "rev-vdW-DF2 search for a saddle and its ends in our DFT code, with the learned potential PET-MAD choosing the steps, 2 runs (72 atoms): 1,355 to 3,666 s each on 16 vCPUs (AMD EPYC).", "rev-vdW-DF2 relaxation of a slab in our DFT code (64 atoms): 17 s on 16 vCPUs (AMD EPYC).", "rev-vdW-DF2 single point on a slab in our DFT code, with a search for lower electronic states, 3 runs (64 to 72 atoms): 11 to 418 s each on 16 vCPUs (AMD EPYC).", "r²SCAN+rVV10 single point on a slab in our DFT code, with a search for lower electronic states, 2 runs (64 to 72 atoms): 66 to 138 s each on 16 vCPUs (AMD EPYC).", "optB88-vdW single point on a slab in our DFT code, with a search for lower electronic states, 2 runs (64 to 72 atoms): 23 to 39 s each on 16 vCPUs (AMD EPYC).", "RPBE single point on a slab in our DFT code, with a search for lower electronic states, 2 runs (64 to 72 atoms): 18 to 29 s each on 16 vCPUs (AMD EPYC).", "searches for saddles and their ends with a learned potential, and not DFT (72 atoms): 26 s on one shared H100.", "rev-vdW-DF2 relaxation of a held top in our DFT code, with the learned potential PET-MAD choosing the steps (72 atoms): 35 s on 16 vCPUs (AMD EPYC).", "rev-vdW-DF2 force constants of an adsorbate by finite differences in our DFT code, 2 runs (72 atoms): 213 to 281 s each on 16 vCPUs (AMD EPYC)."]}